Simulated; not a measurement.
{"formula": "BaMg5Ge2", "space_group": "Immm", "property": "Bader charges", "method": {"name": "r²SCAN, with Bader's analysis of the density", "program": "our DFT code", "known_error": "In our tests on over 100 crystals, our DFT code's and VASP's mean charges of an element differed by 0.01 e in the median, and by about 0.3 e at most, in perchlorates, where our DFT code's match a calculation with all the electrons."}, "notes": ["A Bader charge is not an oxidation state: in a salt it's usually smaller, and in an alloy it also counts how the atoms share the space.", "Our own script averages the atoms' charges, and gives any maximum of the density on a bond between two like atoms of a non-metal or metalloid to those atoms.", "Electrons between the atoms, as in an electride, count as an atom's unless the density has a maximum there."], "caution": "Some of these results are doubtful; see the notes after them.", "structure": {"cell": {"a": 4.401, "b": 8.099, "c": 10.891}, "sites": [["Ba", "2a", 0, 0, 0], ["Mg", "2d", 0.5, 0, 0.5], ["Mg", "8l", 0, 0.1838, 0.3488], ["Ge", "4j", 0.5, 0, 0.2485]], "relaxed_in": "r²SCAN", "starting_structure": "a calculated one from the Alexandria database"}, "values": {"mean_charges_e": {"Ba": 1.15, "Mg": null, "Ge": -3.11}, "mean_basin_volumes_Å3": {"Ba": 30.1, "Mg": 11.8, "Ge": 49.0}, "electrons_outside_the_atoms_per_formula_unit": null}, "ground_state": {"method": "r²SCAN", "program": "our DFT code", "energy_above_hull_meV_per_atom": 27, "magnetic_order": "none"}, "notes_on_the_results": {"notes": ["The density has maxima away from the nuclei, whose 0.61 electrons per formula unit belong to no atom.", "Some are so faint that a small change of the density could remove them. Mg has +1.14 e with them and about +1.01 without, so its charge is not settled.", "The basins leave out 4% of the cell, where the density is under 0.001 electrons per bohr³ or belongs to no atom."]}, "run_times": {"this_property": ["Our DFT code, r²SCAN single point with Bader charges (8 atoms, 540 k-points): 25 s on 4 vCPUs (AMD EPYC)."]}}